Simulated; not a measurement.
{"formula": "C16H20MnN2O18", "space_group": "P-1", "property": "magnetic ordering temperature, exchange couplings and magnons", "method": {"name": "r²SCAN+U+rVV10 (U = 1.7 eV on Mn) fit to collinear orders' energies, with a classical Monte Carlo", "program": "The DFT code and UppASD 6.0.2", "known_error": "On oxides and fluorides with a U it was mostly too low, and came within a quarter of the measured ordering temperature for 7 of 9 in our first test but only 1 of 11 in a second, where it gave 0.1 to 2 times the measured one, and it was far too high for a ferromagnetic iodide."}, "notes": ["These values belong to the calculated collinear order, which may well not be the real one, and another order would have others.", "The couplings are from the energies of collinear orders, with the relaxed crystal held. 14 runs were made, in cells of up to 114 atoms. The k-meshes have 24 points.", "The Curie–Weiss temperature is much rougher than an ordering temperature, and can have the wrong sign where couplings compete.", "A coupling's neighbours are the number of such pairs that an atom of its first site has, on average.", "With the same couplings, quantum spins S would have mean-field and Curie–Weiss temperatures (S + 1)/S times as large as these classical ones.", "With a U the couplings and magnons may still be too strong. Classical spins order too low, which can hide that in the temperature.", "The remaining notes are on the crystal's structure and ground state.", "In our tests on oxides of divalent Mn or Ni, the gap in r²SCAN with a U was mostly too narrow, by up to 1.8 eV.", "r²SCAN+U+rVV10 can choose the wrong magnetic order, or give one to a crystal that really has none."], "caution": "Some of these results are doubtful; see the notes after them.", "structure": {"cell": {"a": 7.39, "b": 7.689, "c": 10.841, "alpha": 70.93, "beta": 82.58, "gamma": 63.71}, "sites": [["N", "2i", 0.3299, 0.199, 0.2581], ["H", "2i", 0.105, 0.6192, 0.0456], ["H", "2i", 0.0865, 0.263, 0.6584], ["H", "2i", 0.1337, 0.6379, 0.181], ["H", "2i", 0.3123, 0.7147, 0.608], ["H", "2i", 0.3192, 0.1719, 0.8786], ["H", "2i", 0.299, 0.3955, 0.8533], ["H", "2i", 0.3605, 0.2029, 0.4959], ["H", "2i", 0.3855, 0.84, 0.905], ["H", "2i", 0.4242, 0.8426, 0.0427], ["H", "2i", 0.5174, 0.7309, 0.2938], ["Mn", "1a", 0, 0, 0], ["C", "2i", 0.015, 0.7603, 0.678], ["C", "2i", 0.0599, 0.2549, 0.5649], ["C", "2i", 0.0608, 0.7734, 0.8051], ["C", "2i", 0.1295, 0.7211, 0.4654], ["C", "2i", 0.1657, 0.7313, 0.5853], ["C", "2i", 0.1725, 0.2165, 0.3551], ["C", "2i", 0.213, 0.2205, 0.4755], ["C", "2i", 0.2937, 0.6782, 0.3694], ["O", "2i", 0.0228, 0.0533, 0.1786], ["O", "2i", 0.0361, 0.6915, 0.1098], ["O", "2i", 0.1853, 0.6142, 0.882], ["O", "2i", 0.2798, 0.2531, 0.1431], ["O", "2i", 0.3041, 0.5861, 0.2935], ["O", "2i", 0.3232, 0.9085, 0.9705], ["O", "2i", 0.389, 0.259, 0.8424], ["O", "2i", 0.4297, 0.7426, 0.3747], ["O", "2i", 0.4947, 0.8651, 0.706]], "relaxed_in": "r²SCAN+U+rVV10 (U = 1.7 eV on Mn)", "starting_structure": "a measured one from the Crystallography Open Database"}, "values": {"curie_temperature_K": 0.098, "mean_field_temperature_K": 0.17, "curie_weiss_temperature_K": 0.17, "model_keeps_the_order": true, "magnon_bandwidth_meV": 0.036, "mean_spins_with_what_they_induce_μB": {"Mn": 5.0}, "chief_couplings": [{"pair": "Mn–Mn", "distance_Å": 7.69, "neighbours": 2, "J_meV": 0.0}, {"pair": "Mn–Mn", "distance_Å": 7.96, "neighbours": 2, "J_meV": 0.0}, {"pair": "Mn–Mn", "distance_Å": 10.84, "neighbours": 2, "J_meV": 0.02}]}, "ground_state": {"method": "r²SCAN+U+rVV10", "program": "dft", "energy_above_hull_meV_per_atom": 239, "magnetic_order": "ferromagnetic", "kind_of_order_is_decided_in_this_method": false}, "notes_on_the_results": {"notes": ["They are fitted to E = −Σ J e·e over pairs of unit vectors, so a positive J favours parallel spins. There are 4 couplings, out to 10.8 Å, which take in those of longer bonds. Of the couplings, 1 is too small to tell from none, and taken as none. The fit misses the energies by 0.00 meV per spin, where those energies span 0.04 meV per spin.", "All of one atom's couplings add up to: Mn +0.05 meV.", "In the model this order is stable against every small turn, so no spiral, canting or other order lies lower.", "The order's stiffness depends on distant couplings, which stand in for all longer ones, so the Monte Carlo's figure is rough.", "The magnons are from linear spin-wave theory without anisotropy, and the stiffness D of ħω = Dq² is 0.13 meV Å², the geometric mean of three principal values that run from 0.03 to 0.81. That is an exchange stiffness A of 0.00 pJ/m. But the long waves depend too much on distant couplings for that to be given as a value.", "The remaining notes are on the crystal's structure and ground state.", "Its volume ends 6% smaller than in the measured structure from which it began. The calculation leaves out thermal and zero-point expansion.", "The magnetic order is undecided, since the lowest states are too close to rank with confidence. The spins lie 7.4 Å or more apart and hardly couple, so they would be paramagnetic at all but the lowest temperatures."]}, "run_times": {"this_property": ["r²SCAN+U+rVV10 single point, 14 runs (114 atoms, 24 k-points, spin-polarised): 19 s to 1.8 min each on 16 vCPUs, summing to 16 min.", "UppASD, classical Heisenberg Monte Carlo temperature scan with the model's ground state and spin waves (1 spin and 3 couplings per cell, supercells of some thousands of spins): 17 s on 16 vCPUs (Intel Xeon).", "Together these used 4.3 vCPU-hours."]}}